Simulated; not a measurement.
{"material": "amorphous Ca₀.₉Hf₀.₁O₁.₁ on monolayer WS₂", "family": "amorphous insulators on monolayer channels", "design": {"channel": "WS2", "host": "Ca", "guest": "Hf", "share": 0.1, "nitrogen": 0}, "what": "one periodic stack of partly crystallised Ca₀.₉Hf₀.₁O₁.₁ and monolayer WS₂, with two interfaces", "formula": "Ca52Hf6W12H8O68S24", "method": "A stack is periodic, with one perfect trigonal prismatic sheet of 12 formula units between the two faces of a film of the insulator. The film was melted and quenched alone by the learned potential PET-MAD, with every mass set to 25 u, and four hydrogens on each face, which extra anions balance (two H₂O in an oxide). Restraints kept it within 21 Å, the anions apart, and each hydrogen on an anion near its face. That potential, with D3's dispersion, laid the sheet on the film and set the stack's height. Then r²SCAN+rVV10 relaxed its atoms for up to about eight steps at Γ, and r²SCAN at one other k-point lined up the sheet and the film's middle by the potentials at their atoms. The insulator's edges are medians over 6 cells of the glass alone, which PET-MAD quenched and r²SCAN relaxed. They are from PBE0 with 1/ε∞ of exact exchange, in one snapshot of PET-MAD's zero-point and 300 K vibrations. The sheet is cut from the 2H crystal, as r²SCAN+rVV10 relaxes that. Its edges are the free sheet's in HSE06, each moved as spin–orbit coupling moves r²SCAN's. The code is our DFT code, but for the crystal, the spin–orbit shifts and the glass's ε∞, which are VASP's.", "check_against_measurements": {"summary": "This method failed its check, against 20 barriers for holes by photoemission on MoS₂ and WS₂ of one or more layers. A change of insulator was 1.31 eV off (root mean square), where 0.5 was allowed and predicting no change gives 1.28. The values were 1.0 eV off, and the worst, one each of TiO₂ and ZnO, 2.5 eV. Three changes of channel on silica were 0.95 eV off, against 0.57. Six conduction edges by internal photoemission were from 0.4 eV too low to 1.4 eV too high. These figures are from before hydrogen was tethered to the anions in the melt. The channel's gap, which the barrier for electrons subtracts, is unchecked, as are the density, the permittivity and the bonds.", "properties": {}}, "caveats": ["The barriers rest on the dipoles of the film's faces, which the potential and the assumed amount of hydrogen set, and the standard errors leave that out. The potential feels no long-range field, and nothing keeps a film unpolarised. So a stack's barriers are for the film's middle, between faces whose own can differ by 2 eV. An insulator that is grown on a sheet may meet it quite differently, and its screening of the sheet's gap isn't included.", "A stack has a gap if r²SCAN gives it over 0.3 eV at its one k-point. The others are averaged in, and the mean is unsound if they are the majority.", "By our own rule, a cell is partly crystallised if its cations' strongest Bragg peak is over half a perfect crystal's. Glassy ones have 0.15 to 0.4 of it, and some lie between.", "The hybrid's gaps of these glasses can miss those of real films by about 2 eV either way. Silica's is 9.9 eV against a measured 8.9 (Afanas'ev and Stesmans, 2000).", "The quick quench leaves defects in some films, such as molecules of water, or silicon with under four anions."], "caution": "Some of these results are doubtful; see the notes after them.", "this_stack": {"electron_barrier_ev": 3.214, "hole_barrier_ev": -0.391, "r2scan_gap_at_one_k_point_ev": 0.625}, "mean_of_all_stacks": {"electron_barrier_ev": 2.823, "hole_barrier_ev": 0.002, "percent_with_a_gap": 93.75}, "partly_crystallised": true, "strongest_bragg_peak_of_the_cations": 0.548, "closest_pair_across_without_hydrogen": {"atoms": "S–O", "angstrom": 2.86}, "hydrogens_on_no_anion": 0, "oxygens_with_two_or_more_hydrogens": 0, "quench_ps": 14.4, "structure_from_learned_potential": {"lattice_angstrom": [[10.97, 0.0, 0.0], [-5.485, 9.5, 0.0], [0.0, 0.0, 27.089]], "sites_fractional": [["W", 0.1682, 0.6651, 0.0603], ["S", 0.8353, 0.3295, 0.0026], ["S", 0.8345, 0.3305, 0.1176], ["W", 0.3339, 0.9958, 0.0605], ["S", 0.0011, 0.6644, 0.0025], ["S", 1.0, 0.664, 0.1174], ["W", 0.1675, 0.1625, 0.0598], ["S", 0.8342, 0.8302, 0.0014], ["S", 0.8312, 0.8285, 0.1147], ["W", 0.3364, 0.4973, 0.0606], ["S", 0.0022, 0.1639, 0.002], ["S", 0.9998, 0.1613, 0.1173], ["W", 0.5008, 0.8298, 0.0601], ["S", 0.1698, 0.4955, 0.0041], ["S", 0.1671, 0.4984, 0.1172], ["W", 0.5027, 0.3296, 0.0595], ["S", 0.1681, 0.9968, 0.0022], ["S", 0.1661, 0.9961, 0.1179], ["W", 0.6655, 0.6611, 0.0587], ["S", 0.3349, 0.3304, 0.0025], ["S", 0.3363, 0.3288, 0.1169], ["W", 0.8337, 0.9973, 0.0589], ["S", 0.4991, 0.6628, 0.002], ["S", 0.5021, 0.6634, 0.1178], ["W", 0.6674, 0.1624, 0.0601], ["S", 0.3339, 0.8296, 0.0025], ["S", 0.3345, 0.8299, 0.1183], ["W", 0.8341, 0.4968, 0.0596], ["S", 0.4999, 0.1609, 0.0029], ["S", 0.5015, 0.1636, 0.1178], ["W", 0.0012, 0.8305, 0.0595], ["S", 0.6678, 0.4952, 0.0011], ["S", 0.6683, 0.4974, 0.117], ["W", 0.0008, 0.3287, 0.0603], ["S", 0.6669, 0.9967, 0.0018], ["S", 0.6685, 0.9965, 0.1176], ["Ca", 0.0847, 0.1699, 0.7158], ["O", 0.3787, 0.7837, 0.8107], ["Hf", 0.5174, 0.7174, 0.8235], ["O", 0.7404, 0.176, 0.7983], ["O", 0.0551, 0.9515, 0.6955], ["Ca", 0.3094, 0.9557, 0.5229], ["O", 0.583, 0.2466, 0.8873], ["Ca", 0.1401, 0.2871, 0.5517], ["O", 0.8058, 0.3474, 0.4676], ["O", 0.2603, 0.2326, 0.8813], ["Ca", 0.6041, 0.9073, 0.5177], ["Ca", 0.0814, 0.116, 0.2278], ["O", 0.3692, 0.5118, 0.8328], ["Ca", 0.0091, 0.4033, 0.6459], ["O", 0.9627, 0.0446, 0.7921], ["Ca", 0.3444, 0.4065, 0.6467], ["O", 0.8462, 0.0885, 0.532], ["O", 0.9204, 0.5515, 0.6508], ["Ca", 0.702, 0.4283, 0.2967], ["Ca", 0.0794, 0.4834, 0.2358], ["Ca", 0.7915, 0.276, 0.5467], ["O", 0.7952, 0.4826, 0.8371], ["Ca", 0.5199, 0.0422, 0.6165], ["O", 0.7496, 0.9639, 0.6844], ["Ca", 0.8567, 0.025, 0.6121], ["Ca", 0.745, 0.8866, 0.2563], ["O", 0.903, 0.5921, 0.3315], ["O", 0.635, 0.2693, 0.3596], ["Ca", 0.5715, 0.164, 0.4457], ["O", 0.4173, 0.1963, 0.637], ["O", 0.2881, 0.5803, 0.6697], ["Ca", 0.6421, 0.6487, 0.5813], ["O", 0.6533, 0.918, 0.8505], ["O", 0.5794, 0.7219, 0.7563], ["O", 0.384, 0.4541, 0.5641], ["O", 0.8231, 0.8321, 0.3392], ["Hf", 0.887, 0.7242, 0.3799], ["O", 0.1921, 0.3578, 0.2114], ["Ca", 0.4364, 0.5285, 0.4805], ["Ca", 0.8744, 0.4104, 0.3909], ["O", 0.1768, 0.0512, 0.2845], ["O", 0.7106, 0.4786, 0.5617], ["Ca", 0.8351, 0.8739, 0.734], ["O", 0.2985, 0.9442, 0.8782], ["Hf", 0.8246, 0.6667, 0.8276], ["Ca", 0.8701, 0.1385, 0.4469], ["Ca", 0.2879, 0.6759, 0.5905], ["Ca", 0.6929, 0.4071, 0.6436], ["Ca", 0.0235, 0.0692, 0.3468], ["O", 0.3088, 0.754, 0.491], ["O", 0.8349, 0.3545, 0.2516], ["Ca", 0.1695, 0.0259, 0.8297], ["Ca", 0.1938, 0.504, 0.7552], ["Ca", 0.884, 0.4188, 0.7701], ["O", 0.7539, 0.2284, 0.6296], ["O", 0.2187, 0.1183, 0.5307], ["O", 0.6196, 0.0242, 0.2486], ["O", 0.2028, 0.8358, 0.5926], ["O", 0.9221, 0.2001, 0.8888], ["Ca", 0.1239, 0.5178, 0.4834], ["O", 0.6214, 0.3262, 0.7251], ["Ca", 0.9657, 0.6621, 0.5804], ["Ca", 0.1888, 0.411, 0.38], ["O", 0.3607, 0.8624, 0.3481], ["O", 0.0733, 0.5399, 0.9095], ["Ca", 0.3177, 0.8493, 0.7427], ["O", 0.1678, 0.715, 0.2497], ["Ca", 0.7832, 0.1709, 0.3105], ["Ca", 0.4602, 0.2882, 0.5513], ["Ca", 0.3093, 0.0442, 0.3476], ["O", 0.9411, 0.725, 0.4559], ["Ca", 0.586, 0.6649, 0.3464], ["O", 0.0179, 0.0403, 0.4397], ["Ca", 0.3744, 0.4941, 0.2646], ["O", 0.3368, 0.3015, 0.7244], ["O", 0.5271, 0.8334, 0.597], ["Hf", 0.4272, 0.1761, 0.7139], ["Ca", 0.998, 0.7228, 0.7034], ["Ca", 0.5718, 0.5121, 0.738], ["O", 0.0509, 0.4412, 0.8211], ["Ca", 0.1646, 0.7986, 0.4323], ["Ca", 0.8463, 0.3587, 0.8879], ["O", 0.4834, 0.0197, 0.6975], ["O", 0.5255, 0.724, 0.2738], ["O", 0.9206, 0.8659, 0.2191], ["O", 0.4158, 0.5864, 0.4025], ["O", 0.9401, 0.2467, 0.3743], ["Ca", 0.5337, 0.7574, 0.6752], ["Ca", 0.7312, 0.1446, 0.7102], ["O", 0.9052, 0.8407, 0.584], ["O", 0.9169, 0.0956, 0.2779], ["O", 0.0947, 0.8516, 0.362], ["Ca", 0.405, 0.8336, 0.2679], ["O", 0.3454, 0.054, 0.7764], ["O", 0.1054, 0.572, 0.4078], ["O", 0.5253, 0.4616, 0.3059], ["Ca", 0.1474, 0.6912, 0.8429], ["Ca", 0.4949, 0.407, 0.8695], ["Ca", 0.7296, 0.521, 0.4779], ["Ca", 0.1529, 0.3844, 0.8778], ["O", 0.9846, 0.3149, 0.7211], ["Ca", 0.5047, 0.0373, 0.8358], ["Ca", 0.0496, 0.8214, 0.2729], ["O", 0.1863, 0.3426, 0.4693], ["O", 0.5368, 0.1142, 0.535], ["O", 0.6311, 0.9956, 0.4403], ["O", 0.0932, 0.2066, 0.6301], ["Ca", 0.1517, 0.662, 0.3323], ["O", 0.5807, 0.5679, 0.6604], ["O", 0.0635, 0.4658, 0.5627], ["O", 0.6534, 0.7232, 0.5034], ["O", 0.4687, 0.3369, 0.4674], ["O", 0.3112, 0.0371, 0.4411], ["O", 0.1087, 0.6592, 0.7546], ["Hf", 0.2241, 0.1685, 0.4539], ["O", 0.1968, 0.4956, 0.3033], ["O", 0.0137, 0.8025, 0.846], ["Ca", 0.4393, 0.8007, 0.4139], ["Hf", 0.8338, 0.0859, 0.8318], ["O", 0.255, 0.2243, 0.381], ["Ca", 0.494, 0.3719, 0.3822], ["Ca", 0.8946, 0.8837, 0.5023], ["O", 0.8111, 0.6621, 0.755], ["Ca", 0.1424, 0.0075, 0.6163], ["O", 0.6952, 0.5701, 0.3994], ["O", 0.6472, 0.6438, 0.856], ["H", 0.9023, 0.8206, 0.1874], ["H", 0.2222, 0.3674, 0.1777], ["H", 0.7937, 0.2994, 0.2224], ["H", 0.6348, 0.0625, 0.2158], ["H", 0.2465, 0.1851, 0.9124], ["H", 0.279, 0.9366, 0.9129], ["H", 0.5314, 0.1949, 0.9161], ["H", 0.0898, 0.586, 0.9408]]}, "structure_after_r2scan": {"lattice_angstrom": [[10.97, 0.0, 0.0], [-5.485, 9.5, 0.0], [0.0, 0.0, 27.089]], "sites_fractional": [["W", 0.119, 0.5993, 0.0566], ["S", 0.7866, 0.2652, 0.9989], ["S", 0.7855, 0.2652, 0.1149], ["W", 0.2862, 0.9322, 0.0573], ["S", 0.9515, 0.599, 0.9989], ["S", 0.9524, 0.5988, 0.1149], ["W", 0.1182, 0.0975, 0.0572], ["S", 0.7856, 0.7653, 0.9985], ["S", 0.7838, 0.7638, 0.114], ["W", 0.2855, 0.4317, 0.0578], ["S", 0.9528, 0.0983, 0.9987], ["S", 0.9521, 0.0984, 0.1153], ["W", 0.4529, 0.7654, 0.057], ["S", 0.1194, 0.4296, 0.9997], ["S", 0.1165, 0.4333, 0.1143], ["W", 0.4536, 0.265, 0.0571], ["S", 0.1192, 0.932, 0.999], ["S", 0.1193, 0.9312, 0.1151], ["W", 0.6184, 0.5978, 0.0566], ["S", 0.2857, 0.265, 0.9998], ["S", 0.2865, 0.2634, 0.1149], ["W", 0.7862, 0.9323, 0.0568], ["S", 0.4509, 0.5976, 0.999], ["S", 0.4531, 0.5991, 0.1152], ["W", 0.6192, 0.0981, 0.0569], ["S", 0.2877, 0.7674, 0.9993], ["S", 0.286, 0.7651, 0.1151], ["W", 0.7858, 0.4322, 0.0568], ["S", 0.4524, 0.0982, 0.9994], ["S", 0.4534, 0.0984, 0.1153], ["W", 0.9521, 0.7652, 0.0569], ["S", 0.6187, 0.4317, 0.9986], ["S", 0.6198, 0.4324, 0.1149], ["W", 0.9522, 0.2641, 0.057], ["S", 0.6195, 0.9318, 0.9987], ["S", 0.6195, 0.9318, 0.115], ["Ca", 0.098, 0.1885, 0.7159], ["O", 0.3983, 0.8123, 0.8104], ["Hf", 0.5278, 0.7342, 0.8223], ["O", 0.7578, 0.1938, 0.8027], ["O", 0.0714, 0.9707, 0.6975], ["Ca", 0.3219, 0.974, 0.5242], ["O", 0.5995, 0.2534, 0.8917], ["Ca", 0.1524, 0.3043, 0.5529], ["O", 0.8171, 0.3635, 0.4684], ["O", 0.2896, 0.2573, 0.8755], ["Ca", 0.6144, 0.9239, 0.5186], ["Ca", 0.0943, 0.1388, 0.2313], ["O", 0.3699, 0.5331, 0.8221], ["Ca", 0.0182, 0.417, 0.6463], ["O", 0.9751, 0.06, 0.794], ["Ca", 0.3581, 0.4263, 0.6477], ["O", 0.8563, 0.1049, 0.5326], ["O", 0.9321, 0.567, 0.653], ["Ca", 0.7116, 0.4419, 0.2986], ["Ca", 0.086, 0.4958, 0.2405], ["Ca", 0.8022, 0.295, 0.5477], ["O", 0.7866, 0.4915, 0.8393], ["Ca", 0.5355, 0.0628, 0.6176], ["O", 0.7666, 0.9838, 0.6859], ["Ca", 0.8649, 0.0437, 0.6125], ["Ca", 0.7591, 0.9045, 0.2592], ["O", 0.9171, 0.6086, 0.3309], ["O", 0.6467, 0.2825, 0.3608], ["Ca", 0.5829, 0.1799, 0.4466], ["O", 0.4393, 0.2216, 0.6384], ["O", 0.3031, 0.6023, 0.6716], ["Ca", 0.6578, 0.6669, 0.5823], ["O", 0.6684, 0.9305, 0.8539], ["O", 0.6022, 0.7485, 0.7568], ["O", 0.3954, 0.4714, 0.5655], ["O", 0.8368, 0.847, 0.3376], ["Hf", 0.8997, 0.7397, 0.3799], ["O", 0.2084, 0.38, 0.2106], ["Ca", 0.4468, 0.546, 0.4821], ["Ca", 0.8869, 0.4291, 0.3923], ["O", 0.1859, 0.0658, 0.2854], ["O", 0.7238, 0.4944, 0.5628], ["Ca", 0.8495, 0.891, 0.735], ["O", 0.3116, 0.9642, 0.8794], ["Hf", 0.8332, 0.6828, 0.8297], ["Ca", 0.882, 0.1576, 0.4489], ["Ca", 0.3014, 0.6955, 0.5915], ["Ca", 0.7046, 0.4241, 0.6448], ["Ca", 0.0339, 0.0884, 0.3495], ["O", 0.3229, 0.7719, 0.4928], ["O", 0.8416, 0.3657, 0.253], ["Ca", 0.1788, 0.0388, 0.8274], ["Ca", 0.2033, 0.5243, 0.7545], ["Ca", 0.8898, 0.4408, 0.7686], ["O", 0.7688, 0.2446, 0.6309], ["O", 0.2298, 0.1361, 0.5318], ["O", 0.631, 0.035, 0.2501], ["O", 0.2152, 0.8537, 0.5943], ["O", 0.9463, 0.2185, 0.8906], ["Ca", 0.1345, 0.5354, 0.4852], ["O", 0.6364, 0.3482, 0.7279], ["Ca", 0.9784, 0.6751, 0.5816], ["Ca", 0.2007, 0.4281, 0.3823], ["O", 0.3733, 0.8797, 0.3485], ["O", 0.1122, 0.5628, 0.9099], ["Ca", 0.332, 0.8704, 0.7416], ["O", 0.1769, 0.7303, 0.2494], ["Ca", 0.7876, 0.1836, 0.3149], ["Ca", 0.4732, 0.3062, 0.5524], ["Ca", 0.3188, 0.0594, 0.3492], ["O", 0.951, 0.7413, 0.4557], ["Ca", 0.5994, 0.6799, 0.3473], ["O", 0.0292, 0.0585, 0.4407], ["Ca", 0.3858, 0.5108, 0.2671], ["O", 0.3501, 0.319, 0.7247], ["O", 0.5425, 0.8543, 0.5983], ["Hf", 0.4433, 0.1973, 0.7147], ["Ca", 0.0111, 0.7416, 0.7039], ["Ca", 0.5817, 0.5326, 0.7387], ["O", 0.0516, 0.4617, 0.823], ["Ca", 0.1752, 0.816, 0.434], ["Ca", 0.8757, 0.3814, 0.8828], ["O", 0.501, 0.0425, 0.6989], ["O", 0.538, 0.7394, 0.2745], ["O", 0.9349, 0.8936, 0.2155], ["O", 0.4295, 0.6026, 0.4029], ["O", 0.9506, 0.2641, 0.3756], ["Ca", 0.5492, 0.7784, 0.676], ["Ca", 0.7464, 0.1614, 0.712], ["O", 0.9161, 0.8566, 0.585], ["O", 0.9287, 0.1163, 0.2796], ["O", 0.1068, 0.8655, 0.3624], ["Ca", 0.4161, 0.848, 0.2698], ["O", 0.3622, 0.0753, 0.7779], ["O", 0.1189, 0.5906, 0.4091], ["O", 0.535, 0.4748, 0.3067], ["Ca", 0.1666, 0.7136, 0.8422], ["Ca", 0.5296, 0.4057, 0.86], ["Ca", 0.74, 0.5385, 0.4786], ["Ca", 0.1753, 0.4021, 0.8712], ["O", 0.9965, 0.3354, 0.723], ["Ca", 0.5187, 0.0515, 0.8361], ["Ca", 0.056, 0.8367, 0.2737], ["O", 0.1975, 0.3603, 0.4706], ["O", 0.5493, 0.1312, 0.5359], ["O", 0.6431, 0.0113, 0.4406], ["O", 0.1036, 0.2247, 0.6312], ["Ca", 0.1631, 0.6806, 0.334], ["O", 0.5946, 0.5891, 0.6615], ["O", 0.0736, 0.487, 0.5643], ["O", 0.6653, 0.738, 0.5041], ["O", 0.4806, 0.3556, 0.4685], ["O", 0.3225, 0.0543, 0.4423], ["O", 0.1225, 0.6835, 0.7569], ["Hf", 0.2353, 0.1857, 0.4554], ["O", 0.208, 0.5123, 0.3052], ["O", 0.0221, 0.814, 0.8513], ["Ca", 0.4497, 0.8159, 0.415], ["Hf", 0.8471, 0.0985, 0.8351], ["O", 0.2653, 0.2409, 0.3822], ["Ca", 0.5035, 0.3873, 0.3837], ["Ca", 0.9055, 0.9007, 0.503], ["O", 0.8262, 0.6779, 0.7576], ["Ca", 0.1499, 0.0228, 0.6167], ["O", 0.7091, 0.583, 0.3982], ["O", 0.6486, 0.6499, 0.8551], ["H", 0.9138, 0.8366, 0.1864], ["H", 0.247, 0.3944, 0.1779], ["H", 0.8027, 0.3005, 0.2259], ["H", 0.6482, 0.0904, 0.2207], ["H", 0.2783, 0.2084, 0.9062], ["H", 0.2708, 0.9491, 0.9118], ["H", 0.5339, 0.1907, 0.9161], ["H", 0.1457, 0.618, 0.9395]]}, "definitions": "The barrier for holes is the channel's valence edge less the insulator's, and that for electrons is the insulator's conduction edge less the channel's. By our own rule, the glass's valence edge passes over one filled level for every 20 anions, which in oxides usually puts it 0.2 to 0.7 eV under the highest, and with nitrogen can put it further. Its conduction edge passes over up to as many empty levels that are spread over fewer than ten atoms.", "notes_on_the_results": {"caveats": ["Half or more of this design's stacks partly crystallised, so its mean barriers aren't those of a wholly amorphous insulator."]}, "run_times": ["r²SCAN and HSE06 on the channel in our DFT code, 2 runs (3 to 12 atoms): 22 to 28 s each on 16 vCPUs (AMD EPYC, Intel Xeon).", "melt, quench and vibrations of the glass with PET-MAD, 6 runs (109 atoms): 2,020 to 2,781 s each on 4 vCPUs (AMD EPYC).", "r²SCAN relaxation of the glass in our DFT code, 6 runs (109 atoms): 121 to 894 s each on 16 vCPUs (AMD EPYC).", "levels of the glass in our DFT code, once with HSE06 and twice with dielectric-dependent PBE0, 6 runs (109 atoms): 330 to 530 s each on 16 vCPUs (AMD EPYC).", "melt and quench of the film with PET-MAD, 16 runs (134 atoms): 1,452 to 2,256 s each on 4 vCPUs (AMD EPYC, Intel Xeon).", "relaxation of the sheet on the film with PET-MAD and D3, 16 runs (170 atoms): 357 to 1,421 s each on 4 vCPUs (AMD EPYC, Intel Xeon).", "r²SCAN+rVV10 relaxation of the stack in our DFT code, 16 runs (170 atoms): 91 to 228 s each on 16 vCPUs (AMD EPYC, Intel Xeon)."]}